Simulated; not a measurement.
{"formula": "InP", "space_group": "F-43m", "property": "point defect", "of": {"defect": "P on In's site"}, "method": {"name": "r²SCAN+rVV10 supercell at one k-point, searched from several starting structures in PBEsol, corrected for its size, and set against HSE06's band edges, with the energies of the states that are stable or nearly so from a larger supercell of 128 atoms", "program": "VASP 6.6.1, with our DFT code for the band edges and the permittivity, and pydefect 0.10.1 for the correction", "known_error": "This sort of defect wasn't checked systematically, but donors' levels deeper than 0.1 eV were 0.4 eV from measured ones on average, and anion vacancies' 0.6 eV; formation energies were 0.5 eV off for Schottky and Frenkel pairs, nearly all in halides, and a like calculation of neutral oxygen vacancies was 0.8 eV off; those tests had no larger supercell."}, "notes": ["Charges from +2 to −4 were calculated, in a supercell of 54 atoms whose images lie 12.5 Å apart. There, at one mean-value k-point, away from Γ, VASP relaxed 27 defect structures with PBEsol, and then, with r²SCAN+rVV10, the best at each charge that the defect held. A relaxation stops, often at its first step in the second functional, once it is predicted to gain under 4 meV more in the first or 8 meV in the second, and that gain is counted. One that runs out of steps may have up to 50 meV left. The size correction (after Kumagai and Oba) uses a static permittivity of 12.5.", "Only the nearest neighbours are listed, so longer bonds may be left out."], "caution": "Some of these results are doubtful; see the notes after them.", "structure": {"cell": {"a": 5.886}, "sites": [["In", "4a", 0, 0, 0], ["P", "4c", 0.25, 0.25, 0.25]], "relaxed_in": "r²SCAN+rVV10", "starting_structure": "a measured one from the Crystallography Open Database"}, "values": {"host_band_gap_eV": 1.42, "stable_charges": [2, 1, 0], "transition_levels": [{"charges": "+2/+1", "above_valence_band_eV": 0.78, "below_conduction_band_eV": 0.64}, {"charges": "+1/0", "above_valence_band_eV": 1.04, "below_conduction_band_eV": 0.38}], "formation_energy_with_fermi_level_at_valence_band_top_eV": {"+2": 0.23, "+1": 1.01, "0": 2.05, "-1": 3.79, "-2": 5.58}, "formation_energy_with_fermi_level_in_mid_gap_eV": 1.65, "growth_for_these_energies": {"favours_the_defect": "most", "chemical_potentials_from_elements_at_0_K_eV": {"P": 0.0, "In": -0.7}, "in_equilibrium_with": ["elemental P"]}, "opposite_growth": {"chemical_potentials_from_elements_at_0_K_eV": {"P": -0.7, "In": 0.0}, "in_equilibrium_with": ["elemental In"], "adds_to_formation_energy_eV": 1.41}, "unpaired_electrons": {"+2": 0, "+1": 1, "0": 0}, "capture_of_a_carrier": {"charge_before": 1, "captures": "hole", "zero_phonon_line_eV": 0.78, "relaxation_energy_eV": 0.28, "mean_phonon_energy_meV": 30, "huang_rhys_factor": 9.2, "classical_barrier_to_nonradiative_capture_eV": 0.23, "emission_peak_if_radiative_eV": 0.5, "emission_width_at_300_K_eV": 0.3}}, "ground_state": {"method": "r²SCAN+rVV10", "program": "our DFT code", "energy_above_hull_meV_per_atom": 0, "magnetic_order": "none"}, "notes_on_the_results": {"notes": ["Aligned by the mean electrostatic potential, HSE06's valence-band top lies 0.23 eV below r²SCAN+rVV10's, and its conduction-band bottom 0.12 eV above r²SCAN+rVV10's, whose gap is 1.06 eV with the supercell's settings. Unless it is said below, a deep level stays put while those edges move, so its depth changes by that edge's shift.", "With r²SCAN+rVV10, VASP also relaxed the states that are stable or nearly so in a larger supercell, of 128 atoms whose images lie 16.6 Å apart, and corrected them likewise. That changed their energies by −0.15 eV at +2, +0.03 eV at +1 and +0.16 eV at 0. The results include those changes, while the structures, the relaxation that follows a capture and any other state's energy are the first cell's. Counting from the valence-band top, the first cell alone gave (+2/+1) at 0.60 eV; (+1/0) at 0.91 eV. A still larger cell might move (+2/+1) and (+1/0) by up to as much again, either way.", "No negative state was found to be stable in the gap (though the crossing (0/−1) lies only 0.33 eV inside the conduction band).", "At a charge of +2, it has 4 P at 2.27 Å, where In had 4 P at 2.55 Å. At a charge of +1, with one unpaired electron and 61% of the atoms' spin on three P, it has 4 P at 2.29 to 2.39 Å, where In had 4 P at 2.55 Å. At a charge of 0, it has 4 P at 2.32 to 2.49 Å, where In had 4 P at 2.55 Å.", "At a charge of −2 it or the atoms near it can rearrange, but the best such structure that was found misses being stable by 0.70 eV where it comes nearest: it has 3 P at 2.16 to 2.40 Å, where In had 4 P at 2.55 Å, and lies 1.1 Å off the site, and one P atom has moved 1.7 Å towards the defect's site.", "At a charge of +1 the defect can capture a hole from the valence-band top, which frees 0.78 eV. The atoms then move, by 2.5 amu^½ Å in mass-weighted distance, and give 0.28 eV to phonons, so the emission peaks at 0.50 eV. Of that relaxation, 0.05 eV is the correction for the cell's size, mostly for the ions' polarisation beyond it. The motion and its forces are only those within the cell. By the forces that set off that motion, the phonons' mean energy is 30 meV, and so the Huang–Rhys factor is 9.2. That makes the band 0.22 eV wide at half its height in the cold, and 0.30 eV at 300 K. The two states' parabolas cross 0.23 eV up, which is the classical barrier to capture without light. Any error in HSE06's gap passes into these energies. Stiff modes rule the phonons' mean energy, so the Huang–Rhys factor is a lower bound. In our tests in GaN, this method's emission peaks were 0.15 to 0.9 eV too low.", "With the Fermi level at the valence-band top, the formation energy is 8.02 eV at a charge of −3 and 10.37 eV at −4. By these runs those charges are never stable, and in a larger cell the defect may not keep them.", "The remaining notes are on the crystal's structure and ground state.", "At its size, the gap in r²SCAN+rVV10 is typically 20 to 40% too narrow, by our tests, and can be under half the real one."]}, "run_times": {"this_property": ["Our DFT code, r²SCAN single point, 2 runs (2 atoms): 2 s (6×6×6 k-mesh) and 3 s (9×9×9 k-mesh) on 4 vCPUs (Intel Xeon).", "Our DFT code, r²SCAN single point with band energies, 3 runs (2 atoms): from 4 s (7×7×7 k-mesh, bands at 4 k-points) to 7 s (6×6×6 k-mesh, bands at 45 k-points) on 4 vCPUs, summing to 17 s.", "Our DFT code, HSE06 single point with band energies (2 atoms, 7×7×7 k-mesh, bands at 2 k-points): 11 s on 16 vCPUs (AMD EPYC).", "Our DFT code, r²SCAN DFPT Γ-point phonons, permittivity and Born charges with their ground state (2 atoms, 432 k-points, 2,000-point k-mesh for the density and further k-points of its own for the field's response): 14 s on 4 vCPUs (AMD EPYC).", "pydefect, finite-size charge corrections, 32 runs: 2 to 3 s each on 4 vCPUs (Intel Xeon), summing to 65 s.", "Its runs, timed or not, include those on the perfect crystal, and any on an element, but not those behind its hull of competing phases."]}}